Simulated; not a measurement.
{"film": "amorphous In–Ga–Zn oxide (In:Ga:Zn = 1:3:6)", "defect": "one H in an oxygen vacancy", "method": "Plane-wave PAW DFT in VASP 6.6.1, with the potentials In_d, Ga_d_GW, Zn, O and H, at 450 eV, in a periodic amorphous cell of about 72 metal atoms, made self-consistent at the one k-point (¼, ¼, ¼). Each run begins with a rough one in PBEsol, which in a charged cell gives a BRMIX warning, as it starts from neutral atoms. Every run is a single point at a structure that r²SCAN relaxed in our DFT code, in a cell that a learned potential had quenched. A defect's structure is a minimum from a search about one site. It needn't be the lowest there, nor its charge the stable one. The cell has one defect for about 100 O, and a uniform background cancels any charge. Its O are matched to the perfect film's by the least movement, which also names any vacant site, and a distance from the defect is from the nearest of that site and its H. r²SCAN and LAK are meta-GGAs, and HSE06 is a screened hybrid. A hyperfine coupling, as ESR or ENDOR sees it, is between the cell's one unpaired electron and a nucleus, with the atoms at rest, scalar relativity and no spin–orbit coupling. It has an isotropic (Fermi contact) part and a dipolar one, and its principal values include both. The core's polarisation is included for O, and left out for the metals. The nuclear g-factors are 5.586 for ¹H, −0.758 for ¹⁷O, 1.231 for ¹¹⁵In, 1.344 for ⁶⁹Ga and 0.350 for ⁶⁷Zn, from PySCF's table. An atom's spin is that within its own sphere, so the atoms' spins add up to less than one, and H's small sphere holds only about 37% of a neutral H atom's. The spread is the share of the atoms over which the spin lies, by the participation ratio of their spins' sizes. The pattern's standard deviation is that in field of all the ESR lines together, resolved splittings included, from the couplings of all the cell's In, Ga and H, taken as those isotopes, over all directions, at a g of 2 and in a much greater field. It isn't one line's width, and where one nucleus gives most of it, ESR may see separate lines. In, Ga and Zn count as bonded to O within 2.65, 2.35 and 2.5 Å, and to H within 2.45, 2.2 and 2.25, and H to O within 1.3.", "film's_making": "The film is modelled by 8 cubic, periodic and stoichiometric cells of 154 atoms, with no surface and no hydrogen of their own. A learned potential cooled each from a melt, at 10 K/ps from 1,900 to 700 K, at no pressure. r²SCAN relaxed the cells to zero pressure, though a cube keeps a shear stress of about 1 GPa, and aged them: it put a vacancy (neutral, and +2) or a proton at each O, or a hydride beside each metal atom, relaxed, undid that and relaxed again, and kept any form that was over 0.04 eV lower with no O–O or metal–metal bond. A wider search can still find lower ones. A sputtered or ALD film isn't made so, and its structure may differ.", "known_errors": "Such a form is almost never the stable one, and many sites have none. Of about 2,100, 99% lay over the mean of the two neighbouring charges in HSE06, and a neutral H atom by 1.7 to 3.2 eV. In eight small radicals in r²SCAN, each element's largest principal values were on average within 3% of those of PySCF with all electrons. In another, whose spin lies in a p orbital of O, r²SCAN's isotropic part there was 50% too large, and HSE06's 4%. At a Zn with spin in its d shell, the core's term that is left out can exceed the isotropic coupling. In six defects' cells in r²SCAN, four k-points moved the largest isotropic coupling by at most 3%, though in three the gap closed, so a larger cell, which wasn't tried, might not hold the electron so. LAK's and HSE06's values are at r²SCAN's structure, and would differ at their own. No second code has repeated a film.", "lab_check": "Against the largest principal values at ten nuclei, of interstitial Zn in ZnSe, H in CaF₂, muonium in MgO and the radicals ZnH, GaO and InO, HSE06's median miss was 5%, with eight within 30%, which passes our bars of 15% and three quarters. r²SCAN's was 5%, and LAK's 6%. But the only Ga and In among them, in GaO and InO, were 46 and 68% too small in HSE06, 30 and 44% in r²SCAN, and 10 and 12% in LAK. We found no measured coupling of a vacancy, or in a film.", "series": "Hyperfine couplings: single H atoms in oxygen vacancies in amorphous In–Ga–Zn oxide (In:Ga:Zn = 1:3:6)", "cell": {"name": "cell 8, site 78", "atoms_with_no_defect": "In7 Ga21 Zn42 O84", "side_Å": 12.48, "film's_density_g/cm³": 5.44}, "charge": "0", "hydrogen_is": "H on metal", "metals_about_the_vacant_site_in_the_perfect_film": "GaZn3", "atoms_within_4_Å_of_the_defect_or_described_below,_by_their_numbers_in_this_cell,_xyz_in_Å": "the vacant site: 0.23 -0.08 0.15; H 153: 0.00 0.00 0.00; Zn 68: -1.57 -0.13 0.72; Ga 13: 1.42 0.10 -1.19; Zn 35: 0.32 -2.48 0.38; O 71: 1.50 -1.75 -1.10; Zn 58: 0.36 1.93 1.92; O 70: -1.52 1.62 1.66; Ga 20: 0.26 2.56 -1.16; O 83: -1.35 -1.93 1.62; O 91: -1.39 1.83 -1.70; O 128: 1.60 -2.02 1.79; O 90: 0.77 0.55 -2.93; O 87: 0.93 2.98 0.47; O 82: 3.22 0.53 -0.91; O 139: -3.25 -0.82 0.04; O 74: 1.59 0.99 3.02; O 76: -1.89 -0.87 -2.70; Ga 22: 1.49 -0.87 3.23; Ga 11: -1.06 0.67 -3.20; O 148: -0.83 -3.82 -0.41; Ga 17: 3.20 -2.46 -0.99; Zn 52: 1.72 0.35 -4.59", "about_this_form": ["A wider search in r²SCAN has since found a lower form at this site and charge.", "In r²SCAN this form's highest filled level lies over the conduction edge or within 0.3 eV of it, so in a larger cell the band may take its electrons."], "electrons": "one more than O²⁻, OH⁻, H⁻ and H₂ need", "spin's_spread": {"r²SCAN": 0.063, "LAK": 0.059, "HSE06": 0.054}, "atom_with_the_most_spin_in_its_sphere": {"r²SCAN": "Ga 20", "LAK": "Ga 20", "HSE06": "Ga 20"}, "nuclei,_which_are_any_H_and_the_atoms_with_the_most_spin_or_contact_density": [{"nucleus": "¹H of atom 153", "neighbours_(and_how_many_O_each_metal_has)": "Zn at 1.73 Å (3 O), Ga at 1.85 Å (3 O); nearest O at 2.55 and 2.77 Å", "spin_in_s,_p_and_d": {"r²SCAN": "0.022 0.002 0.000", "LAK": "0.019 0.002 0.000", "HSE06": "0.021 0.002 0.000"}, "isotropic_coupling_MHz": {"r²SCAN": 87.3, "LAK": 73.7, "HSE06": 79.9}, "principal_values_MHz": {"r²SCAN": [81.6, 82.5, 97.7], "LAK": [67.5, 68.4, 85.2], "HSE06": [73.7, 74.6, 91.5]}}, {"nucleus": "⁶⁹Ga of atom 20", "neighbours": "O at 1.82, 1.84 and 1.88 Å; nearest metal Ga at 2.72 Å", "from_the_defect_Å": 2.82, "in_the_perfect_film": "O at 1.83, 1.85, 1.87 and 1.92 Å; nearest metal Zn at 3.07 Å", "moved_from_there_Å": 0.95, "spin_in_s,_p_and_d": {"r²SCAN": "0.066 0.064 0.016", "LAK": "0.069 0.069 0.016", "HSE06": "0.071 0.071 0.018"}, "isotropic_coupling_MHz": {"r²SCAN": 1307, "LAK": 1350, "HSE06": 1377}, "principal_values_MHz": {"r²SCAN": [1259, 1263, 1399], "LAK": [1296, 1300, 1455], "HSE06": [1324, 1329, 1478]}}, {"nucleus": "⁶⁹Ga of atom 13", "neighbours": "O at 1.85, 1.87 and 1.91 Å; H at 1.85 Å; nearest metal Ga at 2.72 Å", "from_the_defect_Å": 1.8, "in_the_perfect_film": "O at 1.85, 1.85, 1.87 and 1.87 Å; nearest metal Zn at 2.91 Å", "moved_from_there_Å": 0.1, "spin_in_s,_p_and_d": {"r²SCAN": "0.051 0.039 0.009", "LAK": "0.052 0.042 0.009", "HSE06": "0.056 0.044 0.011"}, "isotropic_coupling_MHz": {"r²SCAN": 1007, "LAK": 1019, "HSE06": 1084}, "principal_values_MHz": {"r²SCAN": [972, 976, 1071], "LAK": [980, 984, 1093], "HSE06": [1047, 1051, 1155]}}, {"nucleus": "¹⁷O of atom 90", "neighbours_(and_how_many_O_each_metal_has)": "Ga at 1.86 Å (4 O), Ga at 1.91 Å (3 O), Zn at 1.92 Å (4 O)", "from_the_defect_Å": 3.08, "in_the_perfect_film": "Ga at 1.85 Å (4 O), Ga at 1.87 Å (4 O), Zn at 1.96 Å (4 O)", "moved_from_there_Å": 0.17, "spin_in_s,_p_and_d": {"r²SCAN": "0.013 0.064 0.000", "LAK": "0.013 0.067 0.000", "HSE06": "0.014 0.064 0.000"}, "isotropic_coupling_MHz": {"r²SCAN": -119, "LAK": -120, "HSE06": -124}, "principal_values_MHz": {"r²SCAN": [-105, -106, -145], "LAK": [-107, -107, -145], "HSE06": [-110, -111, -151]}}, {"nucleus": "¹⁷O of atom 87", "neighbours_(and_how_many_O_each_metal_has)": "Ga at 1.82 Å (3 O), Zn at 1.88 Å (3 O), Zn at 1.94 Å (4 O)", "from_the_defect_Å": 3.16, "in_the_perfect_film": "Ga at 1.83 Å (4 O), Zn at 1.92 Å (4 O), Zn at 1.93 Å (4 O)", "moved_from_there_Å": 0.52, "spin_in_s,_p_and_d": {"r²SCAN": "0.008 0.067 0.000", "LAK": "0.009 0.073 0.000", "HSE06": "0.009 0.068 0.000"}, "isotropic_coupling_MHz": {"r²SCAN": -77, "LAK": -80, "HSE06": -76}, "principal_values_MHz": {"r²SCAN": [-63, -63, -104], "LAK": [-66, -66, -107], "HSE06": [-62, -62, -104]}}, {"nucleus": "⁶⁷Zn of atom 68", "neighbours": "O at 1.93, 1.98 and 2.03 Å; H at 1.73 Å; nearest metal Zn at 3.04 Å", "from_the_defect_Å": 1.73, "in_the_perfect_film": "O at 1.91, 1.98, 2.00 and 2.01 Å; nearest metal Zn at 2.81 Å", "moved_from_there_Å": 0.1, "spin_in_s,_p_and_d": {"r²SCAN": "0.019 0.019 0.005", "LAK": "0.019 0.019 0.004", "HSE06": "0.020 0.019 0.004"}, "isotropic_coupling_MHz": {"r²SCAN": 86.7, "LAK": 83.6, "HSE06": 87.6}, "principal_values_MHz": {"r²SCAN": [82.3, 83.7, 94.1], "LAK": [79.2, 80.5, 90.9], "HSE06": [83.4, 84.5, 94.8]}}, {"nucleus": "⁶⁷Zn of atom 52", "neighbours": "O at 1.92, 1.93, 1.99 and 2.08 Å; nearest metal Zn at 2.84 Å", "from_the_defect_Å": 4.91, "in_the_perfect_film": "O at 1.92, 1.96, 1.98 and 2.06 Å; nearest metal Zn at 2.92 Å", "moved_from_there_Å": 0.17, "spin_in_s,_p_and_d": {"r²SCAN": "0.005 0.003 0.002", "LAK": "0.005 0.003 0.002", "HSE06": "0.005 0.004 0.001"}, "isotropic_coupling_MHz": {"r²SCAN": 24.7, "LAK": 22.0, "HSE06": 22.6}, "principal_values_MHz": {"r²SCAN": [23.7, 24.1, 26.4], "LAK": [20.9, 21.4, 23.7], "HSE06": [21.5, 21.9, 24.2]}}], "ESR_pattern's_standard_deviation_mT": {"whole": {"r²SCAN": 66.3, "LAK": 67.8, "HSE06": 70.2}, "without_the_nucleus_that_adds_most": {"r²SCAN": 40.7, "LAK": 41.0, "HSE06": 43.5}}, "run_times": ["r²SCAN single point with spin, and hyperfine couplings, in VASP (154 atoms): 1,711 s on 16 vCPUs (AMD EPYC).", "LAK single point with spin, and hyperfine couplings, in VASP (154 atoms): 1,635 s on 16 vCPUs (AMD EPYC).", "HSE06 single point with spin, and hyperfine couplings, in VASP (154 atoms): 2,749 s on 32 vCPUs (Intel Xeon)."]}